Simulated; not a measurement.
{"formula": "PrAlO3", "space_group": "R-3c", "property": "relaxed structure and ground state", "method": {"name": "revPBE+D3", "program": "our DFT code", "in_general": "The crystal is relaxed with density functional theory in our DFT code, a plane-wave PAW code, using revPBE+D3, with spin. That is revPBE, a GGA functional, with the D3(BJ) correction for dispersion forces. DFT starts from a learned potential's guess (PET-MAD or PET-OMat) where that lies near the starting structure, and from the starting structure too where the guess goes far. A few collinear magnetic orders are tried wherever a moment survives, and the relaxation keeps the starting symmetry unless such an order lowers it. All this is at 0 K, for perfectly ordered crystals, without zero-point energy, spin–orbit coupling or a Hubbard U.", "caveats": ["Holding 4f in the core can leave false steps in formation energy against La and Lu, which keep it in the valence. We haven't measured them in revPBE+D3. A frozen 4f shell overstates the lanthanides' contraction. In our r²SCAN tests against measured cells, insulators' volumes were typically 2% too large with Pr or Nd and 1 to 2% too small with Dy to Tm, against 0.5% too large with Y, La or Lu.", "Our PAW files hold the 4f electrons of Pr in the core, as those of a trivalent ion, so its 4f moments and levels are left out unless a method treats that shell by name."]}, "notes": ["Pr is calculated as trivalent, with its 4f electrons held in the core, so their moment and levels are left out. Its PAW file is pslibrary's, regenerated by Quantum ESPRESSO 7.5's atomic code with an added f projector that was set by agreement with VASP.", "Holding 4f in the core can leave false steps in formation energy against La and Lu, which keep it in the valence. We haven't measured them in revPBE+D3. A frozen 4f shell overstates the lanthanides' contraction. In our r²SCAN tests against measured cells, insulators' volumes were typically 2% too large with Pr or Nd and 1 to 2% too small with Dy to Tm, against 0.5% too large with Y, La or Lu."], "values": {"volume_Å3_per_atom": 10.79, "density_g_per_cm3": 6.65, "formation_energy_eV_per_atom": -3.243, "band_gap_eV": 4.15, "least_direct_gap_eV": 4.17, "magnetic_order_without_4f_moments": "none"}, "structure": {"cell": {"a": 5.363, "c": 12.992}, "sites": [["Pr", "6a", 0, 0, 0.25], ["Al", "6b", 0, 0, 0], ["O", "18e", 0.4546, 0, 0.25]], "relaxed_in": "revPBE+D3", "starting_structure": "a calculated one from the Materials Project", "before_relaxation": {"space_group": "R-3c", "cell": {"a": 5.348, "c": 12.972}, "sites": [["Pr", "6a", 0, 0, 0.25], ["Al", "6b", 0, 0, 0], ["O", "18e", 0.4575, 0, 0.25]]}}, "notes_on_the_results": {"notes": ["Relaxed PrAlO₃: space group R-3c, 10 atoms in the primitive cell, 10.79 Å³ per atom, 6.65 g/cm³", "Neighbours: Pr has 12 O (3 at 2.44, 6 at 2.67 and 3 at 2.93 Å) [PrO₁₂ cuboctahedron]. Al has 6 O at 1.90 Å [AlO₆ octahedron]. O has 2 Al at 1.90 Å (165° apart) and 4 Pr (1 at 2.44, 2 at 2.67 and 1 at 2.93 Å). The shortest Pr–Al distance is 3.25 Å, Pr–Pr 3.78 Å and Al–Al 3.78 Å.", "Formation energy: −3.243 eV per atom, from double hcp Pr (space group P6_3/mmc), fcc Al (space group Fm-3m) and O₂ molecules.", "Magnetism: no moments survive from a start with parallel spins. Pr's 4f moment is left out, since its 4f electrons are held in the core.", "Band gap (revPBE+D3): 4.15 eV, indirect, from the zone-boundary point k = (0, 0.5, 1) to Γ. The least direct gap is 4.17 eV, at Γ. Here k is in the reciprocal axes of the conventional cell."]}, "run_times": {"this_calculation": ["Our DFT code, revPBE+D3 single point, 2 runs (10 atoms): 2 s (7×7×7 k-mesh) and 3 s (108 k-points, spin-polarised) on 4 vCPUs (AMD EPYC).", "Our DFT code, revPBE+D3 relaxation (10 atoms, 108 k-points, 6 steps): 5 s on 4 vCPUs (AMD EPYC).", "Our DFT code, revPBE+D3 single point with band energies, 2 runs (10 atoms, 108 k-points): 2 s (bands at 16 k-points) and 3 s (bands at 66 k-points) on 4 vCPUs (AMD EPYC).", "s-dftd3, D3 dispersion energies at several volumes (10 atoms): 1 s on 4 vCPUs (AMD EPYC).", "Together these used 64 vCPU-seconds."]}}